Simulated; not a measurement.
{"formula": "SrMgRu2O8", "space_group": "P-3m1", "property": "relaxed structure and formation energy", "method": {"name": "r²SCAN", "program": "dft", "known_error": "On oxides and halides in our tests, it missed measured formation enthalpies by 0.07 eV per atom and volumes by 1% on average. Its competing phases and elements may have used any of our builds. Put on one zero, their energies agreed within 0.13 meV per atom in nine of ten, but about one magnetic run in fifty ended in another state."}, "notes": ["A learned potential took the relaxation's first steps, and DFT finished it. No distortion of lower symmetry was looked for, except any that an order of spins or orbitals brings, so the crystal may be unstable against one.", "The hull is built from a list of measured and predicted phases of these elements, in the same method. Most of those were relaxed by a learned potential and then loosely by DFT, which in a few left the potential's cell as it was.", "In our tests the cohesive energies of 22 transition metals missed by 0.4 eV per atom on average, and a compound carries its elements' errors in proportion.", "A label such as O1 counts that element's sites, in the structure's order.", "The formation energy is relative to fcc Sr (ferromagnetic in r²SCAN, unlike the real metal; the moments lower that metal by about 8 meV per Sr atom), hcp Mg, hcp Ru and O₂ molecules.", "Our list of phases has no other structure of this formula, so none was compared.", "Its gap is called direct or indirect in the zone of the magnetic cell, which is twice as large as the crystal's primitive cell and folds its bands.", "The calculation leaves out spin–orbit coupling, which is strong on Ru, and can change or remove the moments, and with them the order and any gap.", "r²SCAN can choose the wrong magnetic order, or give one to a crystal that really has none."], "caution": "Some of these results are doubtful; see the notes after them.", "structure": {"cell": {"a": 5.657, "c": 6.851}, "sites": [["Sr", "1a", 0, 0, 0], ["Mg", "1b", 0, 0, 0.5], ["Ru", "2d", "1/3", "2/3", 0.2375], ["O", "2d", "1/3", "2/3", 0.9815], ["O", "6i", 0.1587, 0.8413, 0.3034]], "relaxed_in": "r²SCAN", "before_relaxation": {"source": "a calculated one from the Alexandria database", "space_group": "P-3m1", "cell": {"a": 5.738, "c": 6.952}, "sites": [["Sr", "1a", 0, 0, 0], ["Mg", "1b", 0, 0, 0.5], ["Ru", "2d", "1/3", "2/3", 0.2386], ["O", "2d", "1/3", "2/3", 0.9826], ["O", "6i", 0.1581, 0.8419, 0.3029]]}}, "values": {"formation_energy_eV_per_atom": -1.618, "energy_above_hull_meV_per_atom": 129, "cohesive_energy_eV_per_atom": 4.85, "band_gap_eV": 1.12, "gap_is_direct": false, "least_direct_gap_eV": 1.22, "density_g_per_cm3": 3.87, "volume_Å3_per_atom": 15.82, "magnetic_order": "antiferromagnetic", "kind_of_order_is_decided_in_this_method": true, "net_moment_μB_per_formula_unit": 0.0, "dimensions_of_bonding": 3, "is_polar": false, "nearest_neighbours_Å": {"Ru–O": 1.75, "Mg–O": 2.06, "Sr–O": 2.6}, "neighbours": {"Sr": "12 O (6 at 2.60 and 6 at 3.27 Å)", "Mg": "6 O at 2.06 Å [MgO₆ octahedron, angles 82 to 98°]", "Ru": "4 O (1 at 1.75 and 3 at 1.77 Å) [RuO₄ tetrahedron, angles 105 to 114°]", "O1": "1 Ru at 1.75 Å and 3 Sr at 3.27 Å", "O2": "1 Ru at 1.77 Å, 1 Mg at 2.06 Å and 1 Sr at 2.60 Å"}, "shortest_distances_of_other_pairs_Å": {"Sr–Mg": 3.43, "Sr–Ru": 3.65, "Mg–Ru": 3.73}, "lowest_mixture_of_other_formulas": [{"formula": "SrRu2O6", "space_group": "P-31m", "share_of_atoms": 0.75, "formation_energy_eV_per_atom": -1.666, "structure_is_from": "the Materials Project"}, {"formula": "MgO", "space_group": "Fm-3m", "share_of_atoms": 0.167, "formation_energy_eV_per_atom": -2.973, "structure_is_from": "the Materials Project"}, {"formula": "O2", "space_group": "C2/m", "share_of_atoms": 0.083, "formation_energy_eV_per_atom": -0.028, "structure_is_from": "the Materials Project"}], "energy_above_that_mixture_meV_per_atom": 129}, "notes_on_the_results": {"notes": ["Through its 12 O, Sr shares faces with 2 Mg, and edges with 6 Sr and 6 Ru. Through its 6 O, Mg shares faces with 2 Sr, and corners with 6 Ru. Through its 4 O, Ru shares edges with 3 Sr, and corners with 3 Mg.", "Without a U, the gap in r²SCAN of a compound with moments on an open d shell can be several times too narrow."]}, "run_times": {"relaxation_and_ground_state": ["The learned potential PET-MAD, first guess at the structure, which DFT may not use (12 atoms): 12 s on 4 vCPUs (AMD EPYC).", "r²SCAN single point, 7 runs (12 atoms): from 6 s (5×5×5 k-mesh, light settings) to 18 s (288 k-points, spin-polarised) on 4 vCPUs (AMD EPYC), summing to 76 s.", "r²SCAN single point, 7 runs (24 atoms, spin-polarised): from 6 s (75 k-points, light settings) to 14 s (144 k-points) on 16 vCPUs (AMD EPYC), summing to 64 s.", "r²SCAN relaxation (12 atoms, 5×5×5 k-mesh, spin-polarised, 6 steps): 11 s on 16 vCPUs (AMD EPYC).", "r²SCAN single point with band energies, 3 runs (24 atoms, 144 k-points, spin-polarised): from 23 s (bands at 25 k-points) to 34 s (bands at 76 k-points) on 16 vCPUs (AMD EPYC), summing to 84 s.", "Together these used 48 vCPU-minutes."]}}